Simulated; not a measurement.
{"formula": "CeNiIn4", "space_group": "Cmcm", "property": "relaxed structure and formation energy", "method": {"name": "r²SCAN", "program": "dft", "known_error": "On alloys and other crystals with few anions or none in our tests, it missed measured formation enthalpies by 0.05 eV per atom and volumes by 1.5% on average."}, "notes": ["A learned potential took the relaxation's first steps, and DFT finished it. No distortion of lower symmetry was looked for, except any that an order of spins or orbitals brings, so the crystal may be unstable against one.", "The hull is built from a list of measured and predicted phases of these elements, in the same method. Most of those were relaxed by a learned potential and then loosely by DFT, which in a few left the potential's cell as it was.", "In our tests the cohesive energies of 22 transition metals missed by 0.4 eV per atom on average, and a compound carries its elements' errors in proportion.", "The states at the Fermi level are averaged over about 0.1 eV.", "A label such as In1 counts that element's sites, in the structure's order.", "The formation energy is relative to fcc Ce, ferromagnetic fcc Ni and tetragonal In.", "Our list of phases has no other structure of this formula, so none was compared.", "r²SCAN leaves the 4f electron of trivalent Ce at the Fermi level, which can make an insulator a metal. A partly filled 4f shell has several states in r²SCAN, and a calculation can end in one that is up to 0.1 eV per atom above the lowest.", "r²SCAN can give a metal moments that are too large, or that the real one lacks, and can choose the wrong order.", "The moment on Ce is the spin alone, without the orbital moment, which opposes the spin and is usually larger."], "caution": "Some of these results are doubtful; see the notes after them.", "structure": {"cell": {"a": 4.469, "b": 16.917, "c": 7.18}, "sites": [["Ce", "4c", 0, 0.3842, 0.25], ["Ni", "4c", 0, 0.7253, 0.25], ["In", "4a", 0, 0, 0], ["In", "4c", 0, 0.5761, 0.25], ["In", "8f", 0, 0.1894, 0.0473]], "relaxed_in": "r²SCAN", "before_relaxation": {"source": "a calculated one from the Materials Project", "space_group": "Cmcm", "cell": {"a": 4.511, "b": 16.854, "c": 7.193}, "sites": [["Ce", "4c", 0, 0.3828, 0.25], ["Ni", "4c", 0, 0.7254, 0.25], ["In", "4a", 0, 0, 0], ["In", "4c", 0, 0.5739, 0.25], ["In", "8f", 0, 0.188, 0.046]]}}, "values": {"formation_energy_eV_per_atom": -0.459, "energy_above_hull_meV_per_atom": 0, "cohesive_energy_eV_per_atom": 3.5, "band_gap_eV": 0.0, "states_at_fermi_level_per_eV_per_atom": 0.4, "unenhanced_sommerfeld_coefficient_mJ_per_K2_per_mol_of_atoms": 0.95, "density_g_per_cm3": 8.05, "volume_Å3_per_atom": 22.62, "magnetic_order": "antiferromagnetic", "kind_of_order_is_decided_in_this_method": false, "net_moment_μB_per_formula_unit": 0.0, "dimensions_of_bonding": 3, "is_polar": false, "nearest_neighbours_Å": {"Ni–In": 2.52, "In–In": 2.91, "Ce–In": 3.25}, "neighbours": {"Ce": "13 In at 3.25 to 3.65 Å and 2 Ni at 3.50 Å", "Ni": "7 In (1 at 2.52, 2 at 2.58 and 4 at 2.73 Å) and 2 Ce at 3.50 Å", "In1": "8 In (4 at 3.14, 2 at 3.22 and 2 at 3.59 Å) and 4 Ce at 3.47 Å [cuboctahedron]", "In2": "1 Ni at 2.52 Å, 8 In (4 at 3.14 and 4 at 3.28 Å) and 3 Ce (1 at 3.25 and 2 at 3.65 Å) [cuboctahedron]", "In3": "3 Ni (1 at 2.58 and 2 at 2.73 Å), 6 In at 2.91 to 3.28 Å and 3 Ce (2 at 3.33 and 1 at 3.60 Å)"}, "lowest_mixture_of_other_formulas": [{"formula": "Ce2NiIn8", "space_group": "P4/mmm", "share_of_atoms": 0.733, "formation_energy_eV_per_atom": -0.469, "structure_is_by_analogy": true}, {"formula": "Ce5Ni6In11", "space_group": "Cmmm", "share_of_atoms": 0.147, "formation_energy_eV_per_atom": -0.477, "structure_is_by_analogy": true}, {"formula": "NiIn", "space_group": "P6/mmm", "share_of_atoms": 0.12, "formation_energy_eV_per_atom": -0.222, "structure_is_from": "the Materials Project"}], "energy_above_that_mixture_meV_per_atom": -19}, "measured": ["Measured: band gap 0 eV (metallic, no gap)."], "notes_on_the_results": {"notes": ["The relaxed crystal is itself among the listed phases, one from the Materials Project, and the Materials Project or the COD lists a sample in its space group.", "The magnetic order is undecided, since the lowest states are too close to rank with confidence."]}, "run_times": {"relaxation_and_ground_state": ["r²SCAN single point, 2 runs (12 atoms): 59 s (162 k-points, light settings) and 68 s (40 k-points, spin-polarised) on 4 vCPUs (AMD EPYC).", "r²SCAN single point, 14 runs (spin-polarised): from 40 s (12 atoms, 162 k-points, light settings) to 9.4 min (48 atoms, 48 k-points, light settings) on 16 vCPUs (AMD EPYC), summing to 27 min.", "r²SCAN relaxation (12 atoms, 160 k-points, spin-polarised, 7 steps): 2.8 min on 16 vCPUs (AMD EPYC).", "r²SCAN single point with band energies (24 atoms, 200 k-points, bands at 110 k-points, spin-polarised): 4.9 min on 16 vCPUs (AMD EPYC).", "Together these used 9.3 vCPU-hours."]}}